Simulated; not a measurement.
{"formula": "InSe3", "space_group": "P1", "property": "point defect", "of": {"defect": "Sb on Se's site", "site": ["Se", "1a", 0.9793, 0.7258, 0.347]}, "method": {"name": "DD-RSH-CAM supercell at one k-point, with the atoms held where r²SCAN+rVV10 left them after a search in PBEsol, and corrected for its size", "program": "VASP 6.6.1, with our DFT code for the band gap and the permittivities, and pydefect 0.10.1 for the correction", "known_error": "Four deep acceptors' levels were 0.4 to 1.2 eV deeper than measured."}, "notes": ["VASP then ran DD-RSH-CAM on four of the defect's structures and on the perfect cell, with the atoms held. Those are the states that were stable in r²SCAN or might become so, and the hybrid hasn't tested any other charge. The valence-band top is the perfect cell's highest level, moved by r²SCAN's step from its k-point to the true top, and the gap of 1.6 eV is DD-RSH-CAM's by our DFT code. DD-RSH-CAM's share of exact exchange falls from 100% at short range to 12% at long range, which is the inverse of the crystal's electronic permittivity, and is half way between at 0.4 Å.", "Only the nearest neighbours are listed, so longer bonds may be left out."], "caution": "Some of these results are doubtful; see the notes after them.", "structure": {"cell": {"a": 4.102, "b": 7.622, "c": 8.078, "alpha": 67.22, "beta": 84, "gamma": 81}, "sites": [["In", "1a", 0, 0, 0], ["In", "1a", 0.4339, 0.4613, 0.7293], ["Se", "1a", 0.2597, 0.8247, 0.5396], ["Se", "1a", 0.4144, 0.5359, 0.2465], ["Se", "1a", 0.4706, 0.2672, 0.5252], ["Se", "1a", 0.5559, 0.9015, 0.8641], ["Se", "1a", 0.9059, 0.3609, 0.9621], ["Se", "1a", 0.9793, 0.7258, 0.347]], "relaxed_in": "r²SCAN+rVV10", "starting_structure": "a calculated one from the Alexandria database"}, "values": {"host_band_gap_eV": 1.59, "stable_charges": [1, -1], "transition_levels": [{"charges": "+1/-1", "above_valence_band_eV": 0.76, "below_conduction_band_eV": 0.83}]}, "ground_state": {"method": "r²SCAN+rVV10", "program": "our DFT code", "energy_above_hull_meV_per_atom": 85, "magnetic_order": "none"}, "notes_on_the_results": {"notes": ["Charges from +3 to −1 were calculated, in a supercell of 48 atoms whose images lie 10.9 Å apart. There, at one mean-value k-point, away from Γ, VASP relaxed 20 defect structures with PBEsol, and then, with r²SCAN+rVV10, the best at each charge that the defect held. A relaxation stops, often at its first step in the second functional, once it is predicted to gain under 4 meV more in the first or 8 meV in the second, and that gain is counted. One that runs out of steps may have up to 50 meV left. The size correction (after Kumagai and Oba) uses a static permittivity of 8.7 to 19.7 by axis. Of three sites it is on the one that is lowest at a charge of −1, by 0.94 and 1.01 eV in PBEsol. Its other charges were started only there, and on another site its levels may differ. Of the six sites that Se has, only three were calculated.", "As the Fermi level rises through the gap, the defect's charge goes from +1 to −1. (+1/−1) lies 0.76 eV above the valence-band top and 0.83 eV below the conduction-band bottom. It takes more than one electron at once (negative U), and there the charge 0 lies 0.23 eV higher.", "Counting from the valence-band top, the study from r²SCAN+rVV10's energies, in HSE06's gap of 1.4 eV, has (+1/−1) at 0.64 eV. That puts (+1/−1) 0.76 eV below HSE06's conduction-band bottom.", "At a charge of −1, it has 2 Se at 2.62 Å and 1 In at 2.81 Å, where Se had 2 Se at 2.40 to 2.42 Å and 1 In at 2.77 Å. At a charge of +1, it has 3 Se at 2.57 to 2.74 Å, where Se had 2 Se at 2.40 to 2.42 Å and 1 In at 2.77 Å (of which 1 In is now 4.13 Å away), and lies 0.7 Å off the site, and one In atom has moved 2.0 Å away from the defect's site.", "At a charge of +1, DD-RSH-CAM leaves a force of 0.9 eV/Å, net of any in the perfect cell, on an atom, so that state might gain up to some tenths of an eV by relaxing.", "The remaining notes are on the crystal's structure and ground state.", "Another structure of this formula, one from Alexandria in space group P1 too but with its atoms arranged differently, lies 22 meV per atom below the crystal.", "At its size, the gap in r²SCAN+rVV10 is typically 20 to 40% too narrow, by our tests, and can be under half the real one."]}, "run_times": {"this_property": ["Our DFT code, r²SCAN DFPT permittivity and Born charges with their ground state (8 atoms, 96 k-points, further k-points of its own for the field's response): 89 s on 16 vCPUs (AMD EPYC).", "Our DFT code, RPA@r²SCAN dielectric matrix at one q-point with its ground state (8 atoms, 2 k-points, 958 empty bands, 150 eV screening cutoff): 24 s on 16 vCPUs (Intel Xeon).", "Our DFT code, DD-RSH-CAM single point (8 atoms, 72 k-points): 6.5 min on 16 vCPUs (Intel Xeon).", "Our DFT code, DD-RSH-CAM's screened stand-in single point with band energies (8 atoms, 72 k-points, bands at 5 k-points): 5.9 min on 16 vCPUs (Intel Xeon).", "Our DFT code, r²SCAN single point (8 atoms, 48 k-points): 16 s on 4 vCPUs (AMD EPYC).", "Our DFT code, r²SCAN single point (8 atoms, 180 k-points): 14 s on 16 vCPUs (AMD EPYC).", "Our DFT code, r²SCAN single point with band energies (8 atoms, 96 k-points, bands at 298 k-points): 22 s on 16 vCPUs (AMD EPYC).", "Our DFT code, r²SCAN single point with band energies (8 atoms, 96 k-points, bands at 22 k-points): 32 s on 4 vCPUs (AMD EPYC).", "Our DFT code, HSE06 single point with band energies (8 atoms, 72 k-points, bands at 5 k-points): 6.3 min on 16 vCPUs (Intel Xeon).", "Our DFT code, r²SCAN single point with band energies (8 atoms, 96 k-points, bands at 4 k-points): 28 s on 4 vCPUs (Intel Xeon).", "Our DFT code, r²SCAN DFPT Γ-point phonons, permittivity and Born charges with their ground state (8 atoms, 96 k-points, further k-points of its own for the field's response): 4.1 min on 16 vCPUs (Intel Xeon).", "pydefect, finite-size charge corrections, 37 runs: 2 to 4 s each on 4 vCPUs, summing to 87 s.", "Its runs, timed or not, include those on the perfect crystal, and the semilocal search for the defect's structures."]}}